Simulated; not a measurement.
{"formula": "Zn2MoO4(TeO3)", "space_group": "P2_1", "property": "point defect", "of": {"defect": "Zn on Te's site"}, "method": {"name": "r²SCAN supercell at one k-point, searched from several starting structures in PBEsol, relaxed in VASP, given its energies by single points in our DFT code, corrected for its size, and set against HSE06's band edges", "program": "VASP 6.6.1 for the supercells' structures, with our DFT code for their energies, our DFT code for the band edges and the permittivity, and pydefect 0.10.1 for the correction", "known_error": "This sort of defect wasn't checked systematically, but donors' levels deeper than 0.1 eV were 0.4 eV from measured ones on average, and anion vacancies' 0.6 eV, and localised holes were up to 0.8 eV too deep; formation energies were 0.5 eV off for Schottky and Frenkel pairs, nearly all in halides, and a like calculation of neutral oxygen vacancies was 0.8 eV off. All those tests but the oxygen vacancies' had VASP's energies for the supercells, and not our DFT code's. The cells weren't relaxed again in our DFT code, which would usually change the energies only slightly."}, "notes": ["Charges from +4 to −2 were calculated, in a supercell of 66 atoms whose images lie 9.6 Å apart. There, at one mean-value k-point, away from Γ, VASP relaxed 29 defect structures with PBEsol, and then, with r²SCAN, the best at each charge that the defect held. A relaxation stops, often at its first step in the second functional, once it is predicted to gain under 4 meV more in the first or 8 meV in the second, and that gain is counted. One that runs out of steps may have up to 50 meV left. The size correction (after Kumagai and Oba) uses a static permittivity of 9.0 to 11.9 by axis.", "Each charge's spin was chosen at a k-point that splits degenerate levels, and in PBEsol unless another came close there, so a higher one may be the true one. Only the nearest neighbours are listed, so longer bonds may be left out. In such a compound of Mo, HSE06's gap may be too wide as well as too narrow, and the levels' depths err with it. The edges' error also passes into the formation energies of charged states, and of those with a shallow or localised carrier.", "The remaining notes are on the crystal's structure and ground state.", "In a wide-gap oxide of Ti, V, Nb, Ta, Mo or W, the gap in r²SCAN is typically 0 to 15% below the measured edge of absorption, by our tests."], "caution": "Some of these results are doubtful; see the notes after them.", "values": {"host_band_gap_eV": 4.8, "stable_charges": null, "transition_levels": [{"charges": "+3/+2", "above_valence_band_eV": 0.9, "below_conduction_band_eV": 3.9}, {"charges": "+2/+1", "above_valence_band_eV": 1.4, "below_conduction_band_eV": 3.4}, {"charges": "+1/0", "above_valence_band_eV": null, "below_conduction_band_eV": null}, {"charges": "0/-1", "above_valence_band_eV": null, "below_conduction_band_eV": null}, {"charges": "-1/-2", "above_valence_band_eV": 2.63, "below_conduction_band_eV": 2.17, "kind": "hole localised at the defect"}], "formation_energy_with_fermi_level_at_valence_band_top_eV": {"+4": null, "+3": -0.38, "+2": null, "+1": 1.92, "0": null, "-1": 5.95, "-2": 8.58}, "formation_energy_with_fermi_level_in_mid_gap_eV": null, "growth_for_these_energies": {"favours_the_defect": "most", "chemical_potentials_from_elements_at_0_K_eV": {"Zn": -1.89, "Te": -0.69}, "in_equilibrium_with": ["solid ZnMoO₄ from the Materials Project", "solid Zn₃TeO₆ from the Materials Project"]}, "opposite_growth": {"chemical_potentials_from_elements_at_0_K_eV": {"Zn": -1.96, "Te": 0.0}, "in_equilibrium_with": ["elemental Te", "solid MoTe₂O₇ from the Materials Project"], "adds_to_formation_energy_eV": 0.77}, "unpaired_electrons": {"+3": 1, "+2": null, "+1": 1, "0": 0, "-1": 1, "-2": 0}}, "structure": {"cell": {"a": 5.163, "b": 8.43, "c": 7.267, "beta": 99.53}, "sites": [["Zn", "2a", 0.0233, 0, 0.2616], ["Zn", "2a", 0.4476, 0.176, 0.9859], ["Mo", "2a", 0.4227, 0.67, 0.4832], ["Te", "2a", 0.0141, 0.8886, 0.8574], ["O", "2a", 0.1882, 0.346, 0.954], ["O", "2a", 0.2057, 0.6972, 0.8689], ["O", "2a", 0.2212, 0.5204, 0.5522], ["O", "2a", 0.2454, 0.8484, 0.4473], ["O", "2a", 0.2522, 0.9891, 0.0487], ["O", "2a", 0.2872, 0.1935, 0.3453], ["O", "2a", 0.4966, 0.1096, 0.7337]], "relaxed_in": "r²SCAN", "starting_structure": "a measured one from the Crystallography Open Database"}, "ground_state": {"method": "r²SCAN", "program": "our DFT code", "energy_above_hull_meV_per_atom": 0, "magnetic_order": "none"}, "notes_on_the_results": {"notes": ["Aligned by the mean electrostatic potential, HSE06's valence-band top lies 0.64 eV below r²SCAN's, and its conduction-band bottom 0.35 eV above r²SCAN's, whose gap is 3.81 eV with the supercell's settings. These values leave out spin–orbit coupling, which hardly changes the ground state's gap. Unless it is said below, a deep level stays put while those edges move, so its depth changes by that edge's shift.", "The formation energies and levels are from single points in our DFT code with r²SCAN, at the same k-point, on the structures that VASP relaxed: the perfect cell's and the defect's at charges of +4, +3, +2, +1, 0, −1 and −2, and also as the trapped hole distorts it. The elements' energies are our DFT code's too, as the chemical potentials are. The structures, the spins, the orbitals that decide which states count and the relaxation that follows a capture are VASP's. So are r²SCAN's own gap and band edges above, and the energy by which the perfect crystal traps a carrier, which therefore compares only roughly with the energies here.", "The charges' crossing (+1/−2) lies 2.22 eV above the valence-band top. At the level (−1/−2) the hole is localised on a pair of O that were 2.72 Å apart. Its energy is taken from the orbital that it empties, in the distorted cell with that orbital filled, since r²SCAN would spread it out, and moves with the valence-band top from r²SCAN to HSE06.", "At a charge of −2, it has 3 O at 1.87 to 1.92 Å, where Te had 3 O at 1.89 Å, and lies 0.5 Å off the site. At a charge of +1, with one unpaired electron and 93% of the atoms' spin on two O, it has 5 O at 1.96 to 2.09 Å, where Te had 3 O at 1.89 Å (of which 1 O is now 3.04 Å away), and lies 1.3 Å off the site, and one O atom has moved 1.6 Å towards the defect's site, and two O have formed a bond of 1.35 Å. At a charge of +2, with two unpaired electrons and 79% of the atoms' spin on two O, it has 5 O at 1.95 to 2.14 Å, where Te had 3 O at 1.89 Å (of which 1 O is now 2.96 Å away), and lies 1.5 Å off the site, and one O atom has moved 1.2 Å towards the defect's site, and two O have formed a bond of 1.27 Å. At a charge of +3, with one unpaired electron and 84% of the atoms' spin on two O, it has 4 O at 1.92 to 2.04 Å, where Te had 3 O at 1.89 Å (of which 2 O are now 2.55 to 3.58 Å away), and lies 1.7 Å off the site, and 2 O atoms have moved 1.1 Å off their sites, and two O have formed a bond of 1.32 Å. At a charge of −1 the defect has the localised hole. It is shared by two O, which close from 2.72 to 2.58 Å and hold 44% and 19% of its orbital.", "At a charge of 0 it or the atoms near it can rearrange, but the best such structure that was found misses being stable by 0.45 eV where it comes nearest: it has 5 O at 1.94 to 2.28 Å, where Te had 3 O at 1.89 Å (of which 1 O is now 2.91 Å away), and lies 1.0 Å off the site, and one O atom has moved 1.5 Å towards the defect's site, and two O have formed a bond of 1.52 Å.", "The following capture's numbers are only for information, and aren't settled, since the energy of one of its two charges isn't. At a charge of 0 the defect can capture a hole from the valence-band top, which frees 2.46 eV. The atoms then move, by 6.9 amu^½ Å in mass-weighted distance, and give 1.49 eV to phonons, so the emission peaks at 0.97 eV. Of that relaxation, 0.31 eV is the correction for the cell's size, mostly for the ions' polarisation beyond it. The motion and its forces are only those within the cell. By the forces that set off that motion, the phonons' mean energy is 34 meV, and so the Huang–Rhys factor is 45. That makes the band 0.53 eV wide at half its height in the cold, and 0.70 eV at 300 K. The two states' parabolas cross 0.16 eV up, which is the classical barrier to capture without light. Any error in HSE06's gap passes into these energies. This capture is at the level (+1/0), 2.46 eV above the valence-band top and 2.34 eV below the conduction-band bottom. That isn't among the levels above, since the state at a charge of 0 misses being stable by 0.45 eV where it comes nearest. In that state, it has 5 O at 1.94 to 2.28 Å, where Te had 3 O at 1.89 Å (of which 1 O is now 2.91 Å away), and lies 1.0 Å off the site, and one O atom has moved 1.5 Å towards the defect's site, and two O have formed a bond of 1.52 Å.", "The closed shell at a charge of 0 came out unstable beside a stable open one, from whose structure it wasn't started. So a lower form or spin of it may have been missed, and its energy and levels aren't settled. That charge may be the lowest in mid-gap, so the energy there isn't settled. By this method a hole also traps itself in the perfect crystal, by 0.62 eV, so no more than the rest of its depth binds it to the defect.", "These numbers aren't settled, and are only for information. With the Fermi level at the valence-band top, the formation energy came out at 4.39 eV at a charge of 0. Counted from the valence-band top, the runs put the level (+1/−1) at 2.02 eV.", "O₂ is taken as no richer than at 1000 K and 1 bar, and all else is at 0 K. With the Fermi level near enough to the valence-band top, or less than 0.51 eV below the conduction-band bottom, its energy is below zero, so it would form until it had pushed the Fermi level back.", "With two or more holes, this defect may have a lower structure than the search found, since two O atoms can then bond, and not every pair was tried. So the values that this is likeliest to change aren't given, and the others are for the structures that were found.", "At one or more charges, the potentials at the distant atoms, on which the correction for the supercell's size is aligned, disagree among themselves. So that correction is unusually uncertain there, and the values that it's likeliest to spoil aren't given."]}, "run_times": {"this_property": ["Our DFT code, r²SCAN single point (22 atoms, 36 k-points): 15 s on 4 vCPUs (AMD EPYC).", "Our DFT code, HSE06 single point with band energies (22 atoms, 20 k-points, bands at 1 k-point): 78 s on 16 vCPUs (AMD EPYC).", "Our DFT code, r²SCAN single point with band energies (22 atoms, 72 k-points, bands at 4 k-points): 12 s on 16 vCPUs (AMD EPYC).", "Our DFT code, r²SCAN DFPT Γ-point phonons, permittivity and Born charges with their ground state (22 atoms, 36 k-points, further k-points of its own for the field's response): 92 s on 16 vCPUs (AMD EPYC).", "pydefect, finite-size charge corrections, 42 runs: 2 to 5 s each on 4 vCPUs, summing to 1.9 min.", "Our DFT code, r²SCAN single point, 9 runs (66 atoms, 1 k-point): from 31 s (charged cell) to 59 s (spin-polarised, charged cell) on 4 vCPUs (Intel Xeon), summing to 7.2 min.", "Our DFT code, r²SCAN single point with band energies (22 atoms, 72 k-points, bands at 13 k-points): 92 s on 4 vCPUs (Intel Xeon).", "Its runs, timed or not, include those on the perfect crystal, and any on an element, but not those behind its hull of competing phases."]}}